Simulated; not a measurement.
{"formula": "Y0.5Ca0.5Ge", "space_group": "Cmcm", "property": "random alloy", "of": {"alloy": "Y1-xCaxGe", "x": 0.5}, "method": {"name": "r²SCAN on a special quasirandom cell of 60 atoms, at 0 K and without the entropy of mixing", "program": "The DFT code, and icet 4.0 for the arrangement", "known_error": "We have no test on such alloys, and in our tests on eight alloys of two metals, the mixing energy missed the measured or fitted one by 17 meV per atom on average, and by 48 in Cu–Au."}, "notes": ["Neither end member was found to have moments, and the cell was calculated without spin.", "Our list of phases has no other structure of this formula, so none was compared."], "structure": {"cell": {"a": 4.416, "b": 10.763, "c": 3.958}, "sites": [[{"Y": 0.5, "Ca": 0.5}, "4c", 0, 0.138, 0.25], ["Ge", "4c", 0, 0.4197, 0.25]], "relaxed_in": "r²SCAN", "starting_structure": "one between the relaxed YGe and CaGe, both begun in the structure of YGe, which is a calculated one from the Materials Project"}, "values": {"mixing_energy_meV_per_atom": 31.6, "interaction_parameter_eV_per_shared_site": 0.253, "formation_energy_eV_per_atom": -0.835, "density_g_per_cm3": 4.84, "volume_Å3_per_atom": 23.52, "volume_above_vegards_law_percent": -0.6}, "ground_state": {"method": "r²SCAN", "program": "dft", "energy_above_hull_meV_per_atom": 32}, "notes_on_the_results": {"notes": ["The mixing energy takes the end members on the cell's own k-points, and would be 31.8 meV per atom with them on their usual meshes. In our tests on small cells of metals, the k-points left errors of up to 4 meV per atom in the mixing energy.", "The structure is the supercell's average, in YGe's symmetry, and the atoms lie up to 0.11 Å from its sites. A learned potential took the relaxation's first steps, and DFT finished it.", "The formation energy is relative to fcc Ca, hcp Y (ferromagnetic in r²SCAN, unlike the real metal; the moments lower it by about 40 meV per atom) and diamond Ge."]}, "run_times": {"this_property": ["r²SCAN single point, 14 runs: from 5 s (4 atoms, 120 k-points, spin-polarised) to 14 s (4 atoms, 420 k-points, spin-polarised, light settings) on 4 vCPUs (AMD EPYC), summing to 2.0 min.", "r²SCAN single point, 5 runs: from 5 s (8 atoms, 256 k-points, spin-polarised, light settings) to 4.2 min (60 atoms, 80 k-points) on 16 vCPUs (AMD EPYC), summing to 4.9 min.", "r²SCAN relaxation, 4 runs (4 atoms): from 5 s (160 k-points, 2 steps) to 12 s (420 k-points, 5 steps) on 4 vCPUs (AMD EPYC), summing to 36 s.", "r²SCAN relaxation, 3 runs: from 13 s (4 atoms, 2,304 k-points, 5 steps) to 4.8 min (60 atoms, 36 k-points, 6 steps) on 16 vCPUs, summing to 5.3 min.", "r²SCAN single point with band energies, 2 runs (4 atoms): 10 s (480 k-points, bands at 401 k-points) and 17 s (448 k-points, bands at 347 k-points) on 4 vCPUs (AMD EPYC).", "The learned potential PET-MAD, first guess at the structure, which DFT may not use (4 atoms): 10 s on 4 vCPUs (Intel Xeon).", "The learned potential PET-MAD, relaxations of the shaken end members, with the choice of their supercell (60 atoms): 32 s on 4 vCPUs (AMD EPYC).", "icet and the learned potential PET-MAD, search for a special quasirandom structure, and its relaxation to start DFT from (60 atoms): 37 s on 4 vCPUs (AMD EPYC).", "Together these used 3.0 vCPU-hours.", "Its runs, timed or not, include those on its pure end members."]}}